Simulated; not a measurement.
{"formula": "V2W5Mo5", "space_group": "C2/m", "property": "optical response and colour of a metal", "method": {"name": "r²SCAN", "program": "dft", "known_error": "In our tests on 21 metals, its reflectance near 633 nm missed the measured one by 4 percentage points in the median, but by 19 to 28 in copper, TiN and AuAl₂, and in an earlier test by 38 in VN."}, "notes": ["The spectrum is that of independent particles, without local fields or spin–orbit coupling. The free electrons' damping isn't calculated, but taken as 0.1 eV. The transitions between bands are smeared by 0.1 eV, and their lifetimes, which would smooth peaks and dips, are left out.", "A reflectance is a flat surface's at normal incidence, and the colour is that of its mirror reflection in daylight. They and ε are means over polarisations. The film is free-standing and has that mean ε, and the sunlight is AM1.5G. The sphere is far smaller than the wavelength, and a value for a range is a mean over photon energy.", "The lowest plasmon is taken as the first energy at which ε₁ rises through zero with an ε₂ under 2, or under 5 if that zero is sharp. The strongest peak of energy loss can lie far higher. Over 8 eV ε₁ often grazes zero, so the plasmon can be many eV wide, and another zero could have counted. Its energy hasn't been tested against measurement."], "values": {"unscreened_plasma_energy_of_free_electrons_eV": 6.81, "least_unscreened_plasma_energy_over_polarisations_eV": 6.46, "polarisation_of_plasmon_and_onset": "none, as they are those of the mean ε", "lowest_plasmon_eV": 15.67, "interband_onset_eV": null, "reflectance_percent": {"450 nm": 56, "550 nm": 56, "633 nm": 59, "650 nm": 59}, "permittivity_at_633_nm": {"ε1": -0.21, "ε2": 27}, "interband_ε2": {"0.5 eV": 32, "0.75 eV": 24, "1 eV": 33, "1.25 eV": 35, "1.5 eV": 34, "2 eV": 26, "3 eV": 23, "5 eV": 23}, "plasmonic_quality_−ε1/ε2_at_633_nm": 0.01, "colour_CIELAB": {"L*": 80, "a*": 2, "b*": 0, "C*": 2}, "sunlight_absorbed_by_an_opaque_piece_percent": 36, "daylight_through_a_10_nm_film_percent": 17, "width_of_hyperbolic_range_eV": 0.0, "absorption_of_a_small_sphere_in_water_um2_per_um3": {"400 to 700 nm": 10, "700 to 1350 nm": 4.1}, "mean_interband_ε2_from_800_to_2500_nm": 31}, "structure": {"cell": {"a": 13.279, "b": 4.428, "c": 7.659, "beta": 125.21}, "sites": [["V", "4i", 0.1677, 0, 0.8365], ["W", "2a", 0, 0, 0], ["W", "4i", 0.083, 0, 0.4187], ["W", "4i", 0.2506, 0, 0.2487], ["Mo", "2d", 0, 0.5, 0.5], ["Mo", "4i", 0.3331, 0, 0.6682], ["Mo", "4i", 0.4139, 0, 0.0829]], "relaxed_in": "r²SCAN", "starting_structure": "a calculated one from the Alexandria database"}, "ground_state": {"method": "r²SCAN", "program": "dft", "energy_above_hull_meV_per_atom": 12, "magnetic_order": "none"}, "notes_on_the_results": {"notes": ["The free electrons' plasma energy is 6.81 eV (7.0 along b, 6.9 at 13° from c and 6.5 at 22° from a). The mean ε₁ first rises through zero at 1.99 eV, but with an ε₂ of 27 that is too damped to count as a plasmon. The lowest zero that is sharp, or has little loss, is the plasmon at 15.67 eV.", "Up to 8 eV, the mean ε₂ of the transitions between bands has local peaks of 35 at 1.2 eV and 25 at 4.7 eV. It is already over 1 at 0.3 eV, the lowest energy that is looked at, so no onset is given. A clear window, in which it stays under 1 just above the plasmon, is looked for only where the plasmon lies under 5 eV.", "The absorption of a small sphere of it in water has no strong, clear peak between 0.5 and 5 eV, but rises to 22 μm² per μm³ by 5 eV. The sphere's plasmon needs ε₁ near −3.5 and a small ε₂.", "From 3.02 eV to 3.17 eV, ε₁ is negative for one polarisation and positive for another, and that is the widest of several such stretches. But to count as hyperbolic it has to be larger in size than ε₂ in both, and no such range is 0.05 eV wide. Within that stretch it comes nearest at 3.12 eV, where ε is −0.19 + 22i at 16° from a and 0.63 + 21i along b."]}, "run_times": {"this_property": ["r²SCAN single point with independent-particle optics (12 atoms, 320 k-points, 80-point k-mesh for the optics, 202 bands, k·p interpolation between the k-points): 68 s on 16 vCPUs (AMD EPYC)."]}}